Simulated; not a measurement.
{"material": "amorphous Ba₀.₈La₀.₂O₁.₁ on Si", "family": "amorphous insulators on silicon, germanium and other cubic channels", "design": {"channel": "Si", "host": "Ba", "guest": "La", "share": 0.2, "nitrogen": 0}, "what": "one periodic stack of amorphous Ba₀.₈La₀.₂O₁.₁ and Si(001), with two interfaces", "formula": "Ba40La10O71Si88", "method": "A stack is periodic, with two abrupt interfaces on Si(001), and has no native oxide, interlayer, hydrogen or fixed charge. The insulator has just enough extra anions to take the electrons of the faces' cut bonds. The insulator was melted and quenched between the faces by the learned potential PET-MAD, with every mass set to 25 u, under restraints that keep the channel whole, its back bonds free of anions, the anions apart and the film unpolarised. Then r²SCAN relaxed it for up to about eight steps at one k-point, with the channel's inner planes held, and lined up the two sides by the potentials at their atoms. The insulator's edges are medians over 6 cells of the glass alone, which PET-MAD quenched and r²SCAN relaxed. They are from PBE0 with 1/ε∞ of exact exchange, in one snapshot of PET-MAD's zero-point and 300 K vibrations. The channel's edges are HSE06's at r²SCAN's lattice, with the valence edge raised as spin–orbit coupling raises r²SCAN's. The code is our DFT code, but for the channel's lattice and spin–orbit shift and the glass's ε∞, which are VASP's.", "check_against_measurements": {"summary": "This method failed its check, against internal photoemission from one group on 12 channels and photoemission from seven groups on silicon. Between channels, a change in the insulator's conduction edge over the channel's valence edge was 0.68 eV off (root mean square), where 0.5 was allowed and predicting no change gives 0.70. A change of insulator was 0.69 eV off for electrons, against 0.64, and 0.87 for holes, against 0.92. Without silica, both were about twice as far off as predicting no change. Against internal photoemission, the conduction edges of insulators other than silica lay 0.5 eV too low on silicon, on average, and 0.5 eV too high on germanium. Barriers for holes were 0.7 eV too high on average, and Al₂O₃'s and HfO₂'s on silicon 0.9 to 2.3 eV too high. Nine of the alloy channels weren't compared, SiGe among them. The channel's gap, which the barrier for electrons subtracts, is unchecked, as are the density, the permittivity and the bonds.", "properties": {}}, "caveats": ["The potential feels no long-range field, and it sets where the ions near the interface end up, and so the interface's dipole. Melting eight pairs again in r²SCAN moved their mean barriers by up to 0.7 eV, and the standard errors leave that out.", "A stack has a gap if r²SCAN gives it over 0.3 eV at its one k-point. The others are averaged in, and the mean is unsound if they are the majority.", "By our own rule, a cell is partly crystallised if its cations' strongest Bragg peak is over half a perfect crystal's. Glassy ones have 0.15 to 0.4 of it, and some lie between.", "The hybrid's gaps of these glasses can miss those of real films by about 2 eV either way. Silica's is 9.9 eV against a measured 8.9 (Afanas'ev and Stesmans, 2000)."], "this_stack": {"electron_barrier_ev": 0.966, "hole_barrier_ev": 2.122, "r2scan_gap_at_one_k_point_ev": 0.031}, "mean_of_all_stacks": {"electron_barrier_ev": 1.065, "hole_barrier_ev": 2.023, "percent_with_a_gap": 60.0}, "partly_crystallised": false, "strongest_bragg_peak_of_the_cations": 0.39, "mean_atom_of_the_channel_faces": {"bonds_to_insulator_anions": 2.062, "bonds_to_insulator_cations": 0.0, "bonds_along_the_face": 0.0, "share_with_under_four_bonds": 0.0}, "largest_force_left_ev_angstrom": 0.154, "quench_ps": 14.1, "structure_from_learned_potential": {"lattice_angstrom": [[10.88, 0.0, 0.0], [0.0, 10.88, 0.0], [0.0, 0.0, 39.297]], "sites_fractional": [["Si", 0.9988, 0.0047, 0.3516], ["Si", 0.2743, 0.2704, 0.3512], ["Si", 0.0271, 0.5247, 0.3485], ["Si", 0.2307, 0.7339, 0.3472], ["Si", 0.5256, 0.021, 0.348], ["Si", 0.7315, 0.2328, 0.3475], ["Si", 0.4876, 0.4809, 0.3445], ["Si", 0.7782, 0.7769, 0.3444], ["Si", 0.1297, 0.3742, 0.3146], ["Si", 0.3753, 0.1264, 0.3148], ["Si", 0.1197, 0.878, 0.3143], ["Si", 0.3769, 0.6283, 0.3126], ["Si", 0.6275, 0.3722, 0.311], ["Si", 0.8776, 0.1256, 0.3134], ["Si", 0.6261, 0.8767, 0.3116], ["Si", 0.8804, 0.6244, 0.3127], ["Si", 0.0015, 0.2519, 0.2786], ["Si", 0.2497, 0.9997, 0.2792], ["Si", 0.0021, 0.7515, 0.2774], ["Si", 0.2508, 0.5008, 0.2779], ["Si", 0.4988, 0.2478, 0.2773], ["Si", 0.752, 0.0033, 0.2773], ["Si", 0.5003, 0.7516, 0.2773], ["Si", 0.7526, 0.5007, 0.2777], ["Si", 0.125, 0.125, 0.2422], ["Si", 0.375, 0.375, 0.2422], ["Si", 0.125, 0.625, 0.2422], ["Si", 0.375, 0.875, 0.2422], ["Si", 0.625, 0.125, 0.2422], ["Si", 0.875, 0.375, 0.2422], ["Si", 0.625, 0.625, 0.2422], ["Si", 0.875, 0.875, 0.2422], ["Si", 0.0, 0.0, 0.2076], ["Si", 0.25, 0.25, 0.2076], ["Si", 0.0, 0.5, 0.2076], ["Si", 0.25, 0.75, 0.2076], ["Si", 0.5, 0.0, 0.2076], ["Si", 0.75, 0.25, 0.2076], ["Si", 0.5, 0.5, 0.2076], ["Si", 0.75, 0.75, 0.2076], ["Si", 0.125, 0.375, 0.173], ["Si", 0.375, 0.125, 0.173], ["Si", 0.125, 0.875, 0.173], ["Si", 0.375, 0.625, 0.173], ["Si", 0.625, 0.375, 0.173], ["Si", 0.875, 0.125, 0.173], ["Si", 0.625, 0.875, 0.173], ["Si", 0.875, 0.625, 0.173], ["Si", 0.0, 0.25, 0.1384], ["Si", 0.25, 0.0, 0.1384], ["Si", 0.0, 0.75, 0.1384], ["Si", 0.25, 0.5, 0.1384], ["Si", 0.5, 0.25, 0.1384], ["Si", 0.75, 0.0, 0.1384], ["Si", 0.5, 0.75, 0.1384], ["Si", 0.75, 0.5, 0.1384], ["Si", 0.125, 0.125, 0.1038], ["Si", 0.375, 0.375, 0.1038], ["Si", 0.125, 0.625, 0.1038], ["Si", 0.375, 0.875, 0.1038], ["Si", 0.625, 0.125, 0.1038], ["Si", 0.875, 0.375, 0.1038], ["Si", 0.625, 0.625, 0.1038], ["Si", 0.875, 0.875, 0.1038], ["Si", 0.0002, 0.9992, 0.0683], ["Si", 0.2501, 0.2497, 0.0685], ["Si", 0.0004, 0.4999, 0.0692], ["Si", 0.2515, 0.7469, 0.0693], ["Si", 0.4995, 0.0, 0.0693], ["Si", 0.7528, 0.248, 0.0689], ["Si", 0.5005, 0.4993, 0.0683], ["Si", 0.7511, 0.7489, 0.0682], ["Si", 0.1253, 0.3756, 0.0341], ["Si", 0.3734, 0.1226, 0.0339], ["Si", 0.127, 0.872, 0.0347], ["Si", 0.3702, 0.6179, 0.0331], ["Si", 0.6289, 0.3752, 0.0343], ["Si", 0.8769, 0.123, 0.0326], ["Si", 0.6247, 0.8754, 0.0341], ["Si", 0.8772, 0.6233, 0.0333], ["Si", 0.9876, 0.268, 0.9991], ["Si", 0.2661, 0.9777, 0.9995], ["Si", 0.0229, 0.731, 0.9997], ["Si", 0.2262, 0.5123, 0.9965], ["Si", 0.5183, 0.2323, 0.0015], ["Si", 0.7272, 0.0206, 0.9988], ["Si", 0.4775, 0.7662, 0.0019], ["Si", 0.7739, 0.4768, 0.9987], ["La", 0.6133, 0.4433, 0.6754], ["Ba", 0.7362, 0.9454, 0.855], ["O", 0.6119, 0.685, 0.5637], ["O", 0.5681, 0.3755, 0.7333], ["O", 0.5433, 0.5222, 0.3812], ["O", 0.903, 0.8465, 0.6643], ["La", 0.5878, 0.494, 0.5871], ["O", 0.991, 0.4778, 0.8707], ["O", 0.7998, 0.0606, 0.8008], ["O", 0.2672, 0.2794, 0.7156], ["O", 0.3841, 0.3788, 0.3556], ["O", 0.7565, 0.3885, 0.8098], ["Ba", 0.8862, 0.908, 0.7575], ["Ba", 0.7737, 0.5879, 0.8537], ["Ba", 0.0843, 0.6336, 0.917], ["O", 0.2182, 0.6448, 0.8117], ["O", 0.7666, 0.9768, 0.9612], ["La", 0.563, 0.6303, 0.4947], ["Ba", 0.0141, 0.2517, 0.396], ["Ba", 0.0042, 0.5439, 0.792], ["O", 0.4078, 0.6531, 0.7393], ["Ba", 0.227, 0.0711, 0.5441], ["O", 0.3756, 0.5699, 0.463], ["Ba", 0.895, 0.6412, 0.6945], ["O", 0.4077, 0.9763, 0.5555], ["O", 0.2712, 0.8966, 0.4616], ["Ba", 0.5487, 0.1331, 0.5964], ["Ba", 0.518, 0.8253, 0.6942], ["Ba", 0.4604, 0.9742, 0.4871], ["O", 0.6572, 0.4775, 0.4651], ["Ba", 0.7586, 0.2494, 0.7513], ["O", 0.3496, 0.9068, 0.8258], ["Ba", 0.4372, 0.8006, 0.6002], ["La", 0.2704, 0.2258, 0.9341], ["O", 0.1678, 0.175, 0.8844], ["O", 0.1143, 0.727, 0.7202], ["O", 0.9761, 0.7831, 0.9636], ["La", 0.2554, 0.7859, 0.7626], ["O", 0.1323, 0.6266, 0.3585], ["Ba", 0.7776, 0.774, 0.6104], ["O", 0.5221, 0.72, 0.9647], ["O", 0.6229, 0.1278, 0.9908], ["O", 0.7306, 0.523, 0.9617], ["O", 0.0853, 0.4492, 0.6556], ["Ba", 0.2666, 0.6069, 0.6798], ["O", 0.4401, 0.2221, 0.4847], ["O", 0.5637, 0.7721, 0.8891], ["O", 0.5673, 0.1208, 0.8521], ["O", 0.3185, 0.8145, 0.6575], ["O", 0.6721, 0.4145, 0.8882], ["Ba", 0.251, 0.0108, 0.4016], ["Ba", 0.4522, 0.1559, 0.7031], ["O", 0.39, 0.3318, 0.8908], ["Ba", 0.1148, 0.8288, 0.8445], ["O", 0.0915, 0.9131, 0.787], ["O", 0.5102, 0.4607, 0.5311], ["Ba", 0.4426, 0.3713, 0.4273], ["Ba", 0.7495, 0.7516, 0.9396], ["La", 0.3546, 0.0982, 0.8554], ["O", 0.3733, 0.872, 0.99], ["La", 0.6277, 0.6006, 0.763], ["Ba", 0.3162, 0.3816, 0.5157], ["Ba", 0.921, 0.2258, 0.8322], ["O", 0.981, 0.4811, 0.3857], ["Ba", 0.3544, 0.4249, 0.7627], ["O", 0.656, 0.63, 0.7039], ["Ba", 0.9893, 0.013, 0.9321], ["O", 0.7996, 0.3237, 0.6809], ["Ba", 0.7569, 0.9621, 0.4081], ["Ba", 0.0425, 0.3138, 0.7095], ["O", 0.9826, 0.0867, 0.7162], ["Ba", 0.7884, 0.0555, 0.6741], ["Ba", 0.5443, 0.9898, 0.784], ["O", 0.6351, 0.1208, 0.359], ["O", 0.0627, 0.3316, 0.781], ["Ba", 0.8936, 0.376, 0.6229], ["O", 0.9797, 0.0101, 0.3952], ["O", 0.3521, 0.9639, 0.7398], ["O", 0.1249, 0.6238, 0.988], ["O", 0.8422, 0.1339, 0.8923], ["O", 0.2769, 0.7802, 0.3845], ["O", 0.4456, 0.5298, 0.6332], ["O", 0.9058, 0.7765, 0.8838], ["Ba", 0.2255, 0.4064, 0.8497], ["O", 0.4943, 0.5207, 0.8172], ["O", 0.6939, 0.3059, 0.5742], ["Ba", 0.1856, 0.1213, 0.768], ["O", 0.1145, 0.1107, 0.3534], ["O", 0.2847, 0.2541, 0.5709], ["O", 0.8718, 0.8903, 0.3523], ["O", 0.8786, 0.3703, 0.9893], ["O", 0.4709, 0.2815, 0.965], ["O", 0.7492, 0.5455, 0.6286], ["Ba", 0.6527, 0.3005, 0.5085], ["Ba", 0.6172, 0.1598, 0.9186], ["O", 0.4105, 0.0539, 0.9129], ["O", 0.6137, 0.9232, 0.6299], ["La", 0.5697, 0.3364, 0.8394], ["O", 0.2565, 0.2522, 0.3928], ["O", 0.4884, 0.9706, 0.3856], ["O", 0.8334, 0.6505, 0.7616], ["O", 0.6037, 0.7741, 0.8041], ["O", 0.3579, 0.2483, 0.8122], ["O", 0.0412, 0.2274, 0.9624], ["La", 0.436, 0.713, 0.8391], ["Ba", 0.5013, 0.4911, 0.9325], ["O", 0.7289, 0.7403, 0.3826], ["Ba", 0.5011, 0.7423, 0.404], ["Ba", 0.1987, 0.6993, 0.4435], ["Ba", 0.8821, 0.3509, 0.917], ["O", 0.6552, 0.0335, 0.7251], ["O", 0.2621, 0.4586, 0.9595], ["La", 0.4039, 0.8495, 0.9237], ["Ba", 0.7633, 0.5154, 0.4063], ["Ba", 0.1195, 0.9207, 0.682], ["O", 0.7766, 0.2846, 0.3841], ["Ba", 0.2913, 0.3476, 0.6303], ["O", 0.5977, 0.8069, 0.4616], ["O", 0.2165, 0.0207, 0.9628], ["O", 0.504, 0.2603, 0.6481], ["O", 0.2743, 0.7328, 0.8925]]}, "structure_after_r2scan": {"lattice_angstrom": [[10.88, 0.0, 0.0], [0.0, 10.88, 0.0], [0.0, 0.0, 39.297]], "sites_fractional": [["Si", 0.9917, 0.001, 0.3528], ["Si", 0.2766, 0.2728, 0.3503], ["Si", 0.0251, 0.5216, 0.3475], ["Si", 0.2295, 0.732, 0.3459], ["Si", 0.5267, 0.0194, 0.3466], ["Si", 0.7313, 0.2327, 0.3473], ["Si", 0.4887, 0.483, 0.344], ["Si", 0.7767, 0.7768, 0.3442], ["Si", 0.129, 0.3723, 0.314], ["Si", 0.3751, 0.1256, 0.3143], ["Si", 0.1197, 0.8779, 0.3134], ["Si", 0.377, 0.6284, 0.3116], ["Si", 0.6281, 0.3726, 0.3106], ["Si", 0.8757, 0.1254, 0.3126], ["Si", 0.6272, 0.8767, 0.3106], ["Si", 0.8782, 0.623, 0.3125], ["Si", 0.0011, 0.2507, 0.2784], ["Si", 0.2494, 0.9996, 0.2788], ["Si", 0.0012, 0.7508, 0.2775], ["Si", 0.2501, 0.4996, 0.2777], ["Si", 0.4987, 0.2477, 0.2773], ["Si", 0.7519, 0.0032, 0.2768], ["Si", 0.5008, 0.7517, 0.2769], ["Si", 0.7522, 0.5006, 0.2773], ["Si", 0.125, 0.125, 0.2422], ["Si", 0.375, 0.375, 0.2422], ["Si", 0.125, 0.625, 0.2422], ["Si", 0.375, 0.875, 0.2422], ["Si", 0.625, 0.125, 0.2422], ["Si", 0.875, 0.375, 0.2422], ["Si", 0.625, 0.625, 0.2422], ["Si", 0.875, 0.875, 0.2422], ["Si", 0.0, 0.0, 0.2076], ["Si", 0.25, 0.25, 0.2076], ["Si", 0.0, 0.5, 0.2076], ["Si", 0.25, 0.75, 0.2076], ["Si", 0.5, 0.0, 0.2076], ["Si", 0.75, 0.25, 0.2076], ["Si", 0.5, 0.5, 0.2076], ["Si", 0.75, 0.75, 0.2076], ["Si", 0.125, 0.375, 0.173], ["Si", 0.375, 0.125, 0.173], ["Si", 0.125, 0.875, 0.173], ["Si", 0.375, 0.625, 0.173], ["Si", 0.625, 0.375, 0.173], ["Si", 0.875, 0.125, 0.173], ["Si", 0.625, 0.875, 0.173], ["Si", 0.875, 0.625, 0.173], ["Si", 0.0, 0.25, 0.1384], ["Si", 0.25, 0.0, 0.1384], ["Si", 0.0, 0.75, 0.1384], ["Si", 0.25, 0.5, 0.1384], ["Si", 0.5, 0.25, 0.1384], ["Si", 0.75, 0.0, 0.1384], ["Si", 0.5, 0.75, 0.1384], ["Si", 0.75, 0.5, 0.1384], ["Si", 0.125, 0.125, 0.1038], ["Si", 0.375, 0.375, 0.1038], ["Si", 0.125, 0.625, 0.1038], ["Si", 0.375, 0.875, 0.1038], ["Si", 0.625, 0.125, 0.1038], ["Si", 0.875, 0.375, 0.1038], ["Si", 0.625, 0.625, 0.1038], ["Si", 0.875, 0.875, 0.1038], ["Si", 0.9988, 0.0002, 0.0683], ["Si", 0.2491, 0.2509, 0.0686], ["Si", 0.9998, 0.5004, 0.0692], ["Si", 0.2504, 0.7475, 0.0691], ["Si", 0.4988, 0.0005, 0.0692], ["Si", 0.7513, 0.2495, 0.0687], ["Si", 0.4992, 0.5004, 0.0682], ["Si", 0.7499, 0.7501, 0.0682], ["Si", 0.1244, 0.3764, 0.0338], ["Si", 0.3713, 0.1238, 0.0341], ["Si", 0.1245, 0.8728, 0.0348], ["Si", 0.3685, 0.6184, 0.0326], ["Si", 0.6265, 0.3765, 0.0339], ["Si", 0.8752, 0.1241, 0.0325], ["Si", 0.6236, 0.8759, 0.0337], ["Si", 0.8754, 0.624, 0.0336], ["Si", 0.9852, 0.2698, 0.999], ["Si", 0.2634, 0.979, 0.9998], ["Si", 0.02, 0.7317, 0.9999], ["Si", 0.2224, 0.5145, 0.9958], ["Si", 0.5157, 0.233, 0.0014], ["Si", 0.7243, 0.0235, 0.9986], ["Si", 0.4748, 0.7679, 0.0016], ["Si", 0.7727, 0.4784, 0.9987], ["La", 0.6128, 0.4674, 0.6745], ["Ba", 0.7298, 0.9507, 0.8537], ["O", 0.6098, 0.6934, 0.5563], ["O", 0.5681, 0.4045, 0.7332], ["O", 0.5431, 0.5247, 0.3806], ["O", 0.8987, 0.8698, 0.6596], ["La", 0.5857, 0.5098, 0.5849], ["O", 0.9834, 0.4893, 0.8701], ["O", 0.7867, 0.0785, 0.7984], ["O", 0.2639, 0.3182, 0.7128], ["O", 0.3847, 0.3805, 0.3542], ["O", 0.749, 0.407, 0.8097], ["Ba", 0.8796, 0.9299, 0.7549], ["Ba", 0.7641, 0.5959, 0.8547], ["Ba", 0.0739, 0.6465, 0.9155], ["O", 0.2096, 0.6604, 0.8085], ["O", 0.7641, 0.98, 0.9608], ["La", 0.565, 0.6404, 0.495], ["Ba", 0.0144, 0.2496, 0.3967], ["Ba", 0.9913, 0.5494, 0.7935], ["O", 0.3981, 0.6802, 0.7376], ["Ba", 0.2067, 0.074, 0.5557], ["O", 0.3791, 0.5711, 0.461], ["Ba", 0.893, 0.665, 0.6922], ["O", 0.3939, 0.9819, 0.5544], ["O", 0.2864, 0.8862, 0.456], ["Ba", 0.5392, 0.1525, 0.5952], ["Ba", 0.5098, 0.852, 0.6932], ["Ba", 0.4572, 0.9825, 0.4889], ["O", 0.6699, 0.4948, 0.4656], ["Ba", 0.7637, 0.2716, 0.7515], ["O", 0.341, 0.9216, 0.8221], ["Ba", 0.4364, 0.8119, 0.5991], ["La", 0.2646, 0.2271, 0.9346], ["O", 0.1633, 0.1946, 0.8837], ["O", 0.1091, 0.7576, 0.7165], ["O", 0.9699, 0.7855, 0.964], ["La", 0.2462, 0.8125, 0.7608], ["O", 0.1298, 0.6252, 0.3555], ["Ba", 0.7743, 0.7978, 0.608], ["O", 0.5174, 0.7225, 0.964], ["O", 0.6204, 0.1302, 0.9898], ["O", 0.7297, 0.5263, 0.9616], ["O", 0.081, 0.4801, 0.6531], ["Ba", 0.2595, 0.6325, 0.6778], ["O", 0.4653, 0.2291, 0.4819], ["O", 0.5565, 0.7891, 0.8879], ["O", 0.5572, 0.132, 0.8487], ["O", 0.3117, 0.8391, 0.6533], ["O", 0.6699, 0.4178, 0.8882], ["Ba", 0.255, 0.0065, 0.4], ["Ba", 0.4503, 0.1879, 0.7052], ["O", 0.3945, 0.3365, 0.8898], ["Ba", 0.1083, 0.8413, 0.8423], ["O", 0.0807, 0.9406, 0.7861], ["O", 0.5111, 0.4648, 0.5294], ["Ba", 0.4437, 0.3728, 0.4274], ["Ba", 0.7429, 0.757, 0.94], ["La", 0.3456, 0.1116, 0.8533], ["O", 0.3713, 0.8745, 0.9902], ["La", 0.6289, 0.6196, 0.7615], ["Ba", 0.325, 0.369, 0.515], ["Ba", 0.9072, 0.2361, 0.8324], ["O", 0.982, 0.4789, 0.3849], ["Ba", 0.3481, 0.458, 0.7626], ["O", 0.6526, 0.6559, 0.7028], ["Ba", 0.9815, 0.0139, 0.932], ["O", 0.7969, 0.3527, 0.6787], ["Ba", 0.7472, 0.9578, 0.4108], ["Ba", 0.0361, 0.3367, 0.7057], ["O", 0.9764, 0.108, 0.7123], ["Ba", 0.7804, 0.0798, 0.6714], ["Ba", 0.5414, 0.0087, 0.7826], ["O", 0.6342, 0.1209, 0.3575], ["O", 0.0253, 0.3391, 0.7749], ["Ba", 0.8894, 0.4016, 0.6201], ["O", 0.9708, 0.0099, 0.3956], ["O", 0.3431, 0.9893, 0.7367], ["O", 0.1212, 0.6254, 0.987], ["O", 0.8343, 0.1378, 0.8914], ["O", 0.2753, 0.7764, 0.3831], ["O", 0.4409, 0.5532, 0.6295], ["O", 0.9006, 0.7895, 0.8836], ["Ba", 0.2234, 0.4202, 0.8526], ["O", 0.4871, 0.537, 0.8175], ["O", 0.6974, 0.3258, 0.5746], ["Ba", 0.175, 0.1471, 0.766], ["O", 0.1073, 0.105, 0.3525], ["O", 0.3004, 0.2582, 0.5734], ["O", 0.8759, 0.8857, 0.3512], ["O", 0.8768, 0.3718, 0.9887], ["O", 0.4655, 0.2824, 0.965], ["O", 0.7433, 0.5704, 0.6262], ["Ba", 0.6688, 0.3157, 0.5078], ["Ba", 0.6086, 0.1668, 0.9165], ["O", 0.3985, 0.0609, 0.9108], ["O", 0.6108, 0.9439, 0.6271], ["La", 0.5602, 0.3508, 0.8394], ["O", 0.2562, 0.2508, 0.3914], ["O", 0.4892, 0.9653, 0.3836], ["O", 0.8341, 0.6639, 0.7601], ["O", 0.6, 0.7919, 0.803], ["O", 0.3394, 0.2688, 0.8111], ["O", 0.0389, 0.2296, 0.962], ["La", 0.4303, 0.7312, 0.8374], ["Ba", 0.4979, 0.4933, 0.934], ["O", 0.7243, 0.7418, 0.382], ["Ba", 0.4953, 0.7415, 0.4074], ["Ba", 0.1967, 0.695, 0.4436], ["Ba", 0.8812, 0.3548, 0.917], ["O", 0.6501, 0.0493, 0.7225], ["O", 0.2584, 0.4605, 0.9587], ["La", 0.3962, 0.857, 0.9235], ["Ba", 0.7639, 0.5175, 0.4057], ["Ba", 0.1147, 0.946, 0.6785], ["O", 0.7776, 0.2851, 0.3835], ["Ba", 0.2915, 0.3705, 0.6311], ["O", 0.6064, 0.8245, 0.4607], ["O", 0.2137, 0.0215, 0.9629], ["O", 0.5034, 0.2801, 0.6483], ["O", 0.2661, 0.7478, 0.8906]]}, "definitions": "The barrier for holes is the channel's valence edge less the insulator's, and that for electrons is the insulator's conduction edge less the channel's. By our own rule, the glass's valence edge passes over one filled level for every 20 anions, which in oxides usually puts it 0.2 to 0.7 eV under the highest, and with nitrogen can put it further. Its conduction edge passes over up to as many empty levels that are spread over fewer than ten atoms.", "run_times": ["r²SCAN and HSE06 on the channel's crystal in our DFT code (8 atoms): 26 s on 16 vCPUs (Intel Xeon).", "melt, quench and vibrations of the glass with PET-MAD, 6 runs (84 atoms): 1,101 to 1,841 s each on 4 vCPUs (AMD EPYC).", "r²SCAN relaxation of the glass in our DFT code, 6 runs (84 atoms): 346 to 811 s each on 16 vCPUs (AMD EPYC, Intel Xeon).", "levels of the glass in our DFT code, once with HSE06 and twice with dielectric-dependent PBE0, 6 runs (84 atoms): 245 to 793 s each on 16 vCPUs (AMD EPYC, Intel Xeon).", "melt and quench of the insulator on the channel with PET-MAD, 10 runs (209 atoms): 511 to 1,173 s each on 16 vCPUs (AMD EPYC, Intel Xeon).", "r²SCAN relaxation of the stack in our DFT code, 10 runs (209 atoms): 166 to 552 s each on 16 vCPUs (AMD EPYC, Intel Xeon)."]}